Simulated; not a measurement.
{"subject": "A step of wet etching: the Si–O bond of Si(OH)F₂–OSiH₃, attacked in water by HF₂⁻, with 2 further water molecules", "context": "The cluster is a free molecule that stands for one site of SiO₂, with no lattice to hold it. The etchant is met in buffered and dilute HF. Clusters and etchants are crossed systematically, so this needn't be a workable etch, and one step's rate isn't a film's etch rate.", "cluster_smiles": "O[Si:1](F)(F)[O:2][SiH3]", "etchant_smiles": "[F-:3].F", "numbered_atoms": "1 is the centre, 2 leaves it, and 3 or an atom like it attacks. Protons on N, O, S and halogens are free to move, so the names are of the starting forms.", "total_charge": -1, "method": {"search": "A learned potential (OrbMol-v2), with a correction for the solvent that we fitted to DFT, searched at random for the complexes, intermediates and saddles, with protons passing directly or by way of the other molecules. It kept only paths on which the named etchant breaks the named bond, though a water may bind the centre too, and which leave the cluster's other bonds whole. So an attack by another of the molecules, on another bond or on a capping group may be faster. Most of that search ran on a quicker network that we taught to copy the potential, which then refined the lowest. All structures are closed shells, so no path by way of radicals, or of the solid's own electrons and holes, was searched.", "structures_and_vibrations": "B3LYP-D4 in PySCF, in a C-PCM continuum of water with SMD's radii (but at least 2 Å for metals), then converged the lowest candidates, followed each saddle downhill to both its ends by relaxations in short steps, and gave the vibrations, by differences of its forces. Its basis is def2-SVP on H to F, and def2-TZVP on heavier atoms without the main groups' f functions, with diffuse functions on N, chalcogens and halogens. Every structure, vibration and energy here is from DFT or beyond. ", "energies": "Final energies are single points by PySCF, in the def2-TZVPD basis with density fitting, in SMD's continuum of water at 25 °C, with SMD18's radii for Br and I and at least 2 Å for each metal. Elements past Kr have def2's scalar-relativistic core potentials, and there is no other relativity, no spin–orbit coupling and no counterpoise correction. The second continuum is C-PCM, with 1.2 times the van der Waals radii (1.32 Å for H, and at least 2.4 Å for metals) and no surface tensions. The values in a vacuum are on the same structures. There most ions with two or more negative charges don't bind their last electrons, which only the basis holds in. CCSD(T) is a composite estimate of its basis limit in a vacuum, with ωB97M-V's solvation energy added: Hartree–Fock in quadruple zeta, MP2's correlation extrapolated from triple and quadruple zeta (both by PySCF), and Psi4's DLPNO-CCSD(T) less its local MP2 in triple zeta, with its normal cut-offs, but for a tight one on pairs and looser ones on triples. The bases are jun-cc-pV(n+d)Z for H, B to F and Al to Cl, cc-pwCVnZ for the d block, and aug-cc-pwCVnZ less its highest diffuse shell for the heavier p block, with core potentials from Cu on. The d block's outer cores and the heavier p block's d shells are correlated, and other cores are frozen. On 14 small reactions of ours, the local approximation was 0.014 eV (0.6% of their mean size) from canonical CCSD(T) on average, and at most 0.04 eV (3%), and bound every complex a little too weakly.", "charges_and_bond_orders": "Charges, Wiberg's bond orders (both in intrinsic atomic orbitals) and frontier levels are ωB97M-V's in SMD. Atoms are numbered by their lines in that point's own structure, and angles are in degrees.", "free_energies": "A free energy adds to each method's energy the zero-point and thermal terms of a rigid rotor and harmonic oscillator, with Grimme's free-rotor entropy for soft modes, at 1 mol/L. Each state is the lowest arrangement that was found for it, with no symmetry number or entropy of conformers, so values are for one bond. Changes of conformer and of hydrogen bonds, the moves of protons away from an intermediate's centre or within the reactants' and products' complexes, and a metal's uptake of water are all taken to be fast.", "barriers_and_rates": "The barrier is the largest rise in free energy along the path, from the separate reactants, their complex, or any intermediate that is reached before that rise's top. B3LYP-D4, with estimated thermal terms, judges which minima off the path are so reached. But where such a minimum seemed deep enough to raise the barrier, and its way in lay within about 30 kJ/mol of that top, ωB97M-V at 25 °C settles it for all methods. Every method's barrier is along the path that is lowest by ωB97M-V, which needn't be its own lowest. Rates are Eyring's, with no tunnelling or recrossing. The continuum is that of pure water at 25 °C at every temperature, which is a rough stand-in for a hot or concentrated bath, and its own entropy is counted in the energy. Bringing molecules together costs a gas's entropy here, so a barrier from the separate reactants probably grows too fast with temperature, by roughly 15 kJ/mol in 100 K, and these rates give no reliable activation energy."}, "known_errors": "These calculations missed their check against measurements, in every method. On 31 measured rates of molecules in water, ωB97M-V's barriers are 13 kJ/mol (17%) off on average, which is over a hundredfold in rate. It orders 49 of 53 clearly different pairs of molecules' rates rightly, but its differences are about as far off as the measured ones are large. Against 19 etch rates of Si, Ge and their compounds, each taken as one site's barrier, it's 27 kJ/mol (30%) off, and orders only 16 of 21 clear pairs rightly, so it doesn't predict selectivities. Its 22 activation energies are 30 kJ/mol (51%) too low on average. No molecule tested an oxidation, fluoride's attack on Si, or any bond of Si or Ge but Si–O, and nothing tested HfO₂, ZrO₂, a low-k film or any III–V compound but AlN. For Si–O bonds, ωB97M-V's barriers are 13 kJ/mol (19%) too high on average for four methylsiloxanes with H₃O⁺ and OH⁻, but 30 (30%) too low against six etch rates of silica. In our own tests, three new searches in place of the one, with an earlier and less thorough way of following them up, moved 102 barriers by 4 kJ/mol (6%) on average, 13 of them by over 10, and by at most 26. Converging and vibrating the structures again in a triple-zeta basis on every atom moved 21 smaller cases' barriers by 1.2 kJ/mol (1.4%) on average, and by at most 4. The forces leave out the grid's response. Adding it, on a finer grid, moved 34 structures' free energies by 0.3 kJ/mol on average (0.4% of a typical barrier), and by at most 3.", "separate_reactants": {"about": "The zero of every level is the cluster alone at 1 mol/L, and the etchant together with its waters at 1 mol/L, each in the continuum. The etchant's waters are arranged as in a further search, for forms with fewer hydrogen bonds, whose softer vibrations lower the free energy. ", "cluster": {"centre": "Si2", "centre's_charge": 2.09, "centre's_neighbours": [{"atoms": "Si2–O5", "group": "O(Si), which leaves", "length_ang": 1.585, "bond_order": 0.78, "charge": -1.02, "hydrogen_bonds_accepted": 0}, {"atoms": "Si2–O1", "group": "OH", "length_ang": 1.609, "bond_order": 0.79, "charge": -0.91, "hydrogen_bonds_accepted": 0, "angle_from_the_leaving_atom": 111}, {"atoms": "Si2–F3", "group": "F", "length_ang": 1.598, "bond_order": 0.64, "charge": -0.58, "hydrogen_bonds_accepted": 0, "angle_from_the_leaving_atom": 110}, {"atoms": "Si2–F4", "group": "F", "length_ang": 1.598, "bond_order": 0.64, "charge": -0.58, "hydrogen_bonds_accepted": 0, "angle_from_the_leaving_atom": 110}], "highest_filled_eV": -11.554, "lowest_empty_eV": 0.622, "imaginary_modes_counted_as_real_per_cm": ["61i"]}, "etchant_with_its_waters": {"molecules": "HF₂⁻ + 2 H₂O", "highest_filled_eV": -11.267, "imaginary_modes_counted_as_real_per_cm": ["16i", "4i"]}}, "mechanism": "associative: the centre takes a new group, and the bond breaks afterwards", "lowest_path_found": [{"point": "the reactants' complex", "molecules": "Si₂H₄O₂F₂ + HF₂⁻ + 2 H₂O", "free_energy_at_25_C_kJ_per_mol": {"ωB97M-V": 20.2, "PBE0-D3(BJ)": 19.5, "r²SCAN-D4": 12.3, "LC-ωPBE-D3(BJ)": 24.7, "CCSD(T)": 24.4, "ωB97M-V in C-PCM": 22.3}, "energy_without_thermal_terms_by_ωB97M-V_kJ_per_mol": -49.4, "centre": "Si2", "centre's_charge": 2.06, "centre's_neighbours": [{"atoms": "Si2–O5", "group": "O(Si), which leaves", "length_ang": 1.597, "bond_order": 0.76, "charge": -1.02, "hydrogen_bonds_accepted": 0}, {"atoms": "Si2–O1", "group": "OH", "length_ang": 1.597, "bond_order": 0.84, "charge": -0.94, "hydrogen_bonds_accepted": 0, "angle_from_the_leaving_atom": 116}, {"atoms": "Si2–F3", "group": "F", "length_ang": 1.601, "bond_order": 0.63, "charge": -0.58, "hydrogen_bonds_accepted": 0, "angle_from_the_leaving_atom": 107}, {"atoms": "Si2–F4", "group": "F", "length_ang": 1.6, "bond_order": 0.63, "charge": -0.58, "hydrogen_bonds_accepted": 0, "angle_from_the_leaving_atom": 110}]}, {"point": "saddle 1", "what": "Between the two ends of its descents, Si2–F7 forms.", "unstable_mode_per_cm": "152i", "that_mode_mostly_changes": ["Si2–F7"], "free_energy_at_25_C_kJ_per_mol": {"ωB97M-V": 25.3, "PBE0-D3(BJ)": 32.0, "r²SCAN-D4": 21.2, "LC-ωPBE-D3(BJ)": 35.4, "CCSD(T)": 32.9, "ωB97M-V in C-PCM": 24.4}, "energy_without_thermal_terms_by_ωB97M-V_kJ_per_mol": -47.0, "centre": "Si2", "centre's_charge": 2.02, "centre's_neighbours": [{"atoms": "Si2–O5", "group": "O(Si), which leaves", "length_ang": 1.618, "bond_order": 0.73, "charge": -1.02, "hydrogen_bonds_accepted": 0}, {"atoms": "Si2–O1", "group": "OH", "length_ang": 1.609, "bond_order": 0.82, "charge": -0.93, "hydrogen_bonds_accepted": 0, "angle_from_the_leaving_atom": 122}, {"atoms": "Si2–F3", "group": "F", "length_ang": 1.611, "bond_order": 0.62, "charge": -0.59, "hydrogen_bonds_accepted": 0, "angle_from_the_leaving_atom": 114}, {"atoms": "Si2–F4", "group": "F", "length_ang": 1.633, "bond_order": 0.58, "charge": -0.61, "hydrogen_bonds_accepted": 0, "angle_from_the_leaving_atom": 100}, {"atoms": "Si2–F7", "group": "F", "length_ang": 2.302, "bond_order": 0.17, "charge": -0.61, "hydrogen_bonds_accepted": 2, "angle_from_the_leaving_atom": 81}], "other_imaginary_modes_counted_as_real_per_cm": ["13i"]}, {"point": "intermediate 1", "what": "an adduct", "molecules": "Si₂H₄O₂F₃⁻ + HF + 2 H₂O", "free_energy_at_25_C_kJ_per_mol": {"ωB97M-V": 1.9, "PBE0-D3(BJ)": 5.5, "r²SCAN-D4": -2.0, "LC-ωPBE-D3(BJ)": 8.2, "CCSD(T)": 7.0, "ωB97M-V in C-PCM": 0.4}, "energy_without_thermal_terms_by_ωB97M-V_kJ_per_mol": -76.5, "centre": "Si2", "centre's_charge": 2.0, "centre's_neighbours": [{"atoms": "Si2–O5", "group": "O(Si), which leaves", "length_ang": 1.655, "bond_order": 0.68, "charge": -1.03, "hydrogen_bonds_accepted": 0}, {"atoms": "Si2–O1", "group": "OH", "length_ang": 1.676, "bond_order": 0.68, "charge": -0.88, "hydrogen_bonds_accepted": 1, "angle_from_the_leaving_atom": 122}, {"atoms": "Si2–F3", "group": "F", "length_ang": 1.64, "bond_order": 0.59, "charge": -0.6, "hydrogen_bonds_accepted": 0, "angle_from_the_leaving_atom": 118}, {"atoms": "Si2–F4", "group": "F", "length_ang": 1.699, "bond_order": 0.51, "charge": -0.65, "hydrogen_bonds_accepted": 0, "angle_from_the_leaving_atom": 92}, {"atoms": "Si2–F7", "group": "F", "length_ang": 1.731, "bond_order": 0.46, "charge": -0.62, "hydrogen_bonds_accepted": 1, "angle_from_the_leaving_atom": 92}]}, {"point": "saddle 2", "what": "Between the two ends of its descents, Si2–F7 forms, H15 moves from O9 to O10, H16 moves from F7 to O9 and H18 moves from O10 to O1.", "unstable_mode_per_cm": "219i", "that_mode_mostly_changes": ["O9–H16", "F7–H16", "Si2–F7"], "free_energy_at_25_C_kJ_per_mol": {"ωB97M-V": 36.4, "PBE0-D3(BJ)": 45.8, "r²SCAN-D4": 26.5, "LC-ωPBE-D3(BJ)": 46.2, "CCSD(T)": 51.8, "ωB97M-V in C-PCM": 39.6}, "energy_without_thermal_terms_by_ωB97M-V_kJ_per_mol": -43.5, "centre": "Si2", "centre's_charge": 1.96, "centre's_neighbours": [{"atoms": "Si2–O5", "group": "O(Si), which leaves", "length_ang": 1.701, "bond_order": 0.6, "charge": -1.04, "hydrogen_bonds_accepted": 0}, {"atoms": "Si2–O1", "group": "OH", "length_ang": 1.738, "bond_order": 0.58, "charge": -0.88, "hydrogen_bonds_accepted": 1, "angle_from_the_leaving_atom": 98}, {"atoms": "Si2–F3", "group": "F", "length_ang": 1.684, "bond_order": 0.53, "charge": -0.64, "hydrogen_bonds_accepted": 0, "angle_from_the_leaving_atom": 95}, {"atoms": "Si2–F4", "group": "F", "length_ang": 1.685, "bond_order": 0.52, "charge": -0.64, "hydrogen_bonds_accepted": 0, "angle_from_the_leaving_atom": 98}, {"atoms": "Si2–F7", "group": "F", "length_ang": 2.146, "bond_order": 0.23, "charge": -0.55, "hydrogen_bonds_accepted": 1, "angle_from_the_leaving_atom": 176}, {"atoms": "Si2–F8", "group": "F", "length_ang": 1.693, "bond_order": 0.52, "charge": -0.65, "hydrogen_bonds_accepted": 0, "angle_from_the_leaving_atom": 97}], "other_changing_bonds": [{"atoms": "F7–H16", "length_ang": 1.132, "bond_order": 0.41}, {"atoms": "O9–H16", "length_ang": 1.218, "bond_order": 0.41}]}, {"point": "intermediate 2", "what": "an adduct", "molecules": "Si₂H₅O₂F₄⁻ + 2 H₂O", "free_energy_at_25_C_kJ_per_mol": {"ωB97M-V": -17.2, "PBE0-D3(BJ)": -2.9, "r²SCAN-D4": -20.1, "LC-ωPBE-D3(BJ)": -5.5, "CCSD(T)": -8.4, "ωB97M-V in C-PCM": -15.9}, "energy_without_thermal_terms_by_ωB97M-V_kJ_per_mol": -105.5, "centre": "Si2", "centre's_charge": 1.98, "centre's_neighbours": [{"atoms": "Si2–O5", "group": "O(Si), which leaves", "length_ang": 1.738, "bond_order": 0.55, "charge": -1.02, "hydrogen_bonds_accepted": 1}, {"atoms": "Si2–O1", "group": "OH₂", "length_ang": 1.944, "bond_order": 0.36, "charge": -0.7, "hydrogen_bonds_accepted": 0, "angle_from_the_leaving_atom": 87}, {"atoms": "Si2–F3", "group": "F", "length_ang": 1.699, "bond_order": 0.52, "charge": -0.65, "hydrogen_bonds_accepted": 0, "angle_from_the_leaving_atom": 172}, {"atoms": "Si2–F4", "group": "F", "length_ang": 1.704, "bond_order": 0.49, "charge": -0.64, "hydrogen_bonds_accepted": 0, "angle_from_the_leaving_atom": 91}, {"atoms": "Si2–F7", "group": "F", "length_ang": 1.692, "bond_order": 0.51, "charge": -0.65, "hydrogen_bonds_accepted": 0, "angle_from_the_leaving_atom": 90}, {"atoms": "Si2–F8", "group": "F", "length_ang": 1.682, "bond_order": 0.53, "charge": -0.64, "hydrogen_bonds_accepted": 0, "angle_from_the_leaving_atom": 95}]}, {"point": "saddle 3", "what": "Between the two ends of its descents, H15 moves from O1 to O10, H16 moves from O10 to O9 and H18 moves from O9 to O5.", "unstable_mode_per_cm": "446i", "that_mode_mostly_changes": ["O10–H16", "O9–H16"], "free_energy_at_25_C_kJ_per_mol": {"ωB97M-V": 22.3, "PBE0-D3(BJ)": 29.2, "r²SCAN-D4": 7.4, "LC-ωPBE-D3(BJ)": 28.8, "CCSD(T)": 38.9, "ωB97M-V in C-PCM": 28.0}, "energy_without_thermal_terms_by_ωB97M-V_kJ_per_mol": -60.4, "centre": "Si2", "centre's_charge": 1.95, "centre's_neighbours": [{"atoms": "Si2–O5", "group": "O(Si), which leaves", "length_ang": 1.792, "bond_order": 0.49, "charge": -0.99, "hydrogen_bonds_accepted": 1}, {"atoms": "Si2–O1", "group": "OH", "length_ang": 1.788, "bond_order": 0.52, "charge": -0.88, "hydrogen_bonds_accepted": 1, "angle_from_the_leaving_atom": 89}, {"atoms": "Si2–F3", "group": "F", "length_ang": 1.715, "bond_order": 0.5, "charge": -0.66, "hydrogen_bonds_accepted": 0, "angle_from_the_leaving_atom": 179}, {"atoms": "Si2–F4", "group": "F", "length_ang": 1.724, "bond_order": 0.47, "charge": -0.65, "hydrogen_bonds_accepted": 0, "angle_from_the_leaving_atom": 89}, {"atoms": "Si2–F7", "group": "F", "length_ang": 1.71, "bond_order": 0.49, "charge": -0.66, "hydrogen_bonds_accepted": 0, "angle_from_the_leaving_atom": 89}, {"atoms": "Si2–F8", "group": "F", "length_ang": 1.712, "bond_order": 0.5, "charge": -0.66, "hydrogen_bonds_accepted": 0, "angle_from_the_leaving_atom": 91}], "other_changing_bonds": [{"atoms": "O1–H15", "length_ang": 1.497, "bond_order": 0.21}, {"atoms": "O5–H18", "length_ang": 1.49, "bond_order": 0.2}, {"atoms": "O9–H16", "length_ang": 1.148, "bond_order": 0.48}, {"atoms": "O9–H18", "length_ang": 1.042, "bond_order": 0.63}, {"atoms": "O10–H15", "length_ang": 1.042, "bond_order": 0.63}, {"atoms": "O10–H16", "length_ang": 1.281, "bond_order": 0.36}]}, {"point": "intermediate 3", "what": "an adduct", "molecules": "Si₂H₅O₂F₄⁻ + 2 H₂O", "free_energy_at_25_C_kJ_per_mol": {"ωB97M-V": 4.0, "PBE0-D3(BJ)": 16.9, "r²SCAN-D4": 0.5, "LC-ωPBE-D3(BJ)": 14.9, "CCSD(T)": 14.4, "ωB97M-V in C-PCM": 4.2}, "energy_without_thermal_terms_by_ωB97M-V_kJ_per_mol": -82.0, "centre": "Si2", "centre's_charge": 1.98, "centre's_neighbours": [{"atoms": "Si2–O5", "group": "OH(Si), which leaves", "length_ang": 1.97, "bond_order": 0.34, "charge": -0.84, "hydrogen_bonds_accepted": 0}, {"atoms": "Si2–O1", "group": "OH", "length_ang": 1.741, "bond_order": 0.58, "charge": -0.9, "hydrogen_bonds_accepted": 1, "angle_from_the_leaving_atom": 89}, {"atoms": "Si2–F3", "group": "F", "length_ang": 1.684, "bond_order": 0.53, "charge": -0.64, "hydrogen_bonds_accepted": 0, "angle_from_the_leaving_atom": 176}, {"atoms": "Si2–F4", "group": "F", "length_ang": 1.706, "bond_order": 0.49, "charge": -0.64, "hydrogen_bonds_accepted": 0, "angle_from_the_leaving_atom": 84}, {"atoms": "Si2–F7", "group": "F", "length_ang": 1.682, "bond_order": 0.51, "charge": -0.65, "hydrogen_bonds_accepted": 0, "angle_from_the_leaving_atom": 87}, {"atoms": "Si2–F8", "group": "F", "length_ang": 1.696, "bond_order": 0.52, "charge": -0.65, "hydrogen_bonds_accepted": 0, "angle_from_the_leaving_atom": 85}]}, {"point": "saddle 4", "what": "Between the two ends of its descents, Si2–O5 breaks.", "unstable_mode_per_cm": "65i", "that_mode_mostly_changes": ["Si2–O5"], "free_energy_at_25_C_kJ_per_mol": {"ωB97M-V": 8.5, "PBE0-D3(BJ)": 19.7, "r²SCAN-D4": 5.5, "LC-ωPBE-D3(BJ)": 22.0, "CCSD(T)": 13.6, "ωB97M-V in C-PCM": 7.4}, "energy_without_thermal_terms_by_ωB97M-V_kJ_per_mol": -71.9, "centre": "Si2", "centre's_charge": 2.03, "centre's_neighbours": [{"atoms": "Si2–O5", "group": "OH(Si), which leaves", "length_ang": 2.836, "bond_order": 0.07, "charge": -0.91, "hydrogen_bonds_accepted": 0}, {"atoms": "Si2–O1", "group": "OH", "length_ang": 1.69, "bond_order": 0.66, "charge": -0.88, "hydrogen_bonds_accepted": 1, "angle_from_the_leaving_atom": 78}, {"atoms": "Si2–F3", "group": "F", "length_ang": 1.638, "bond_order": 0.58, "charge": -0.61, "hydrogen_bonds_accepted": 0, "angle_from_the_leaving_atom": 175}, {"atoms": "Si2–F4", "group": "F", "length_ang": 1.689, "bond_order": 0.53, "charge": -0.64, "hydrogen_bonds_accepted": 0, "angle_from_the_leaving_atom": 84}, {"atoms": "Si2–F7", "group": "F", "length_ang": 1.659, "bond_order": 0.57, "charge": -0.6, "hydrogen_bonds_accepted": 0, "angle_from_the_leaving_atom": 72}, {"atoms": "Si2–F8", "group": "F", "length_ang": 1.676, "bond_order": 0.53, "charge": -0.64, "hydrogen_bonds_accepted": 0, "angle_from_the_leaving_atom": 85}]}, {"point": "the products' complex", "molecules": "SiHOF₄⁻ + SiH₄O + 2 H₂O", "free_energy_at_25_C_kJ_per_mol": {"ωB97M-V": -9.2, "PBE0-D3(BJ)": -3.9, "r²SCAN-D4": -13.8, "LC-ωPBE-D3(BJ)": 1.2, "CCSD(T)": -7.6, "ωB97M-V in C-PCM": -10.7}, "energy_without_thermal_terms_by_ωB97M-V_kJ_per_mol": -87.5, "centre": "Si2", "centre's_charge": 2.05, "centre's_neighbours": [{"atoms": "Si2–O5", "group": "OH(Si), which leaves", "length_ang": 3.871, "bond_order": 0, "charge": -0.91, "hydrogen_bonds_accepted": 1}, {"atoms": "Si2–O1", "group": "OH", "length_ang": 1.657, "bond_order": 0.71, "charge": -0.9, "hydrogen_bonds_accepted": 1}, {"atoms": "Si2–F3", "group": "F", "length_ang": 1.7, "bond_order": 0.51, "charge": -0.65, "hydrogen_bonds_accepted": 0}, {"atoms": "Si2–F4", "group": "F", "length_ang": 1.641, "bond_order": 0.59, "charge": -0.61, "hydrogen_bonds_accepted": 0}, {"atoms": "Si2–F7", "group": "F", "length_ang": 1.641, "bond_order": 0.59, "charge": -0.61, "hydrogen_bonds_accepted": 0}, {"atoms": "Si2–F8", "group": "F", "length_ang": 1.691, "bond_order": 0.52, "charge": -0.65, "hydrogen_bonds_accepted": 0}]}], "barrier": {"at_25_C_kJ_per_mol": {"ωB97M-V": 39.4, "PBE0-D3(BJ)": 45.8, "r²SCAN-D4": 28.5, "LC-ωPBE-D3(BJ)": 46.2, "CCSD(T)": 51.8, "ωB97M-V in C-PCM": 43.9}, "range_over_the_methods_kJ_per_mol": 23.3, "that_range_as_percent_of_ωB97M-V's_barrier": 59, "by_ωB97M-V_it_runs": "from intermediate 2 to saddle 3", "its_parts_by_ωB97M-V_kJ_per_mol": {"energy_in_a_vacuum": 92.6, "the_continuum": -47.5, "zero_point_energy": -10.2, "thermal_enthalpy": -4.5, "minus_T_times_entropy": 9.1}, "the_same_rise_by_the_structures'_B3LYP-D4_kJ_per_mol": 30.0}, "rates": [{"celsius": 25, "barrier_by_ωB97M-V_kJ_per_mol": 39.4, "log10_of_the_rate_per_second_with_1_mol_per_L_of_etchant": {"ωB97M-V": 5.9, "PBE0-D3(BJ)": 4.8, "r²SCAN-D4": 7.8, "LC-ωPBE-D3(BJ)": 4.7, "CCSD(T)": 3.7, "ωB97M-V in C-PCM": 5.1}}, {"celsius": 80, "barrier_by_ωB97M-V_kJ_per_mol": 49.6, "log10_of_the_rate_per_second_with_1_mol_per_L_of_etchant": {"ωB97M-V": 5.5, "PBE0-D3(BJ)": 4.1, "r²SCAN-D4": 7.0, "LC-ωPBE-D3(BJ)": 4.1, "CCSD(T)": 3.2, "ωB97M-V in C-PCM": 5.1}}], "another_path": {"mechanism": "associative: the centre takes a new group, and the bond breaks afterwards", "points": ["the reactants' complex", "saddle 1", "intermediate 1", {"point": "saddle 5", "what": "Between the two ends of its descents, Si2–F8 forms, H16 moves from F8 to O9, H18 moves from O10 to O5 and H19 moves from O9 to O10.", "unstable_mode_per_cm": "197i", "that_mode_mostly_changes": ["O9–H16", "Si2–F8", "F8–H16"], "free_energy_at_25_C_kJ_per_mol": {"ωB97M-V": 37.5, "PBE0-D3(BJ)": 49.6, "r²SCAN-D4": 29.5, "LC-ωPBE-D3(BJ)": 48.6, "CCSD(T)": 53.0, "ωB97M-V in C-PCM": 44.0}, "energy_without_thermal_terms_by_ωB97M-V_kJ_per_mol": -41.4, "centre": "Si2", "centre's_charge": 1.95, "centre's_neighbours": [{"atoms": "Si2–O5", "group": "O(Si), which leaves", "length_ang": 1.732, "bond_order": 0.56, "charge": -1.01, "hydrogen_bonds_accepted": 1}, {"atoms": "Si2–O1", "group": "OH", "length_ang": 1.699, "bond_order": 0.64, "charge": -0.95, "hydrogen_bonds_accepted": 0, "angle_from_the_leaving_atom": 96}, {"atoms": "Si2–F3", "group": "F", "length_ang": 1.685, "bond_order": 0.52, "charge": -0.64, "hydrogen_bonds_accepted": 0, "angle_from_the_leaving_atom": 89}, {"atoms": "Si2–F4", "group": "F", "length_ang": 1.691, "bond_order": 0.53, "charge": -0.64, "hydrogen_bonds_accepted": 0, "angle_from_the_leaving_atom": 168}, {"atoms": "Si2–F7", "group": "F", "length_ang": 1.7, "bond_order": 0.5, "charge": -0.63, "hydrogen_bonds_accepted": 0, "angle_from_the_leaving_atom": 90}, {"atoms": "Si2–F8", "group": "FH", "length_ang": 2.154, "bond_order": 0.22, "charge": -0.54, "hydrogen_bonds_accepted": 0, "angle_from_the_leaving_atom": 85}], "other_changing_bonds": [{"atoms": "F8–H16", "length_ang": 1.114, "bond_order": 0.43}, {"atoms": "O9–H16", "length_ang": 1.241, "bond_order": 0.39}]}, "intermediate 3", "saddle 4", "the products' complex"], "barrier_at_25_C_kJ_per_mol": {"ωB97M-V": 37.5, "PBE0-D3(BJ)": 49.6, "r²SCAN-D4": 31.5, "LC-ωPBE-D3(BJ)": 48.6, "CCSD(T)": 53.0, "ωB97M-V in C-PCM": 44.0}}, "net_reaction": {"about": "That bond's reaction with the neutral reagent, between separate molecules in the continuum with no explicit water, each at 1 mol/L but for water, which is pure. Against eight measured equilibria, ωB97M-V's net reactions are 28 kJ/mol (109%) too favourable for the four in which HF replaces a borate's OH, and 6 (47%) off on average for the rest. Against the NBS tables (Wagman et al., J. Phys. Chem. Ref. Data 11, Suppl. 2, 1982), ωB97M-V in SMD hydrates a lone HF 14 kJ/mol (43%) too weakly, and a water 4 kJ/mol (16%) too strongly, which by itself makes the side with HF too high.", "smiles": "F + O[Si](F)(F)O[SiH3] >> O[SiH3] + O[Si](F)(F)F", "free_energy_at_25_C_kJ_per_mol": {"ωB97M-V": -18.7, "PBE0-D3(BJ)": -17.5, "r²SCAN-D4": -22.7, "LC-ωPBE-D3(BJ)": -14.8, "CCSD(T)": -18.5, "ωB97M-V in C-PCM": -15.3}, "energy_without_thermal_terms_by_ωB97M-V_kJ_per_mol": -12.4}, "other_saddles_or_held_points": {"about": "These are the structures' own B3LYP-D4 energies, with no thermal terms, above the reactants' complex. None is on the paths above.", "list": [{"between": ["intermediate 1", "an adduct"], "is_a_saddle": true, "energy_kJ_per_mol": 17.1, "changing_bonds_ang": ["Si–O 2.72"]}, {"between": ["an adduct", "an adduct"], "is_a_saddle": true, "energy_kJ_per_mol": 26.2, "changing_bonds_ang": ["O–H 1.21", "F–H 1.40", "O–H 1.04", "O–H 1.21"]}, {"between": ["the products' complex", "an adduct"], "is_a_saddle": true, "energy_kJ_per_mol": 28.8, "changing_bonds_ang": ["Si–O 2.93", "F–H 1.05", "O–H 1.32"]}]}, "starts_in_the_search": 9811, "series": ["Si–OSiH₃, with OH or F on the centre, in which what changes is the number of F groups on the centre", "Si(OH)F₂–OSiH₃ with each etchant"], "structures_ang": {"the separate cluster": ["O -1.799 0.250 1.042", "Si -0.204 0.268 1.256", "F 0.288 1.692 1.790", "F 0.234 -0.749 2.408", "O 0.548 -0.094 -0.092", "Si 0.784 -0.392 -1.704", "H -2.414 0.453 1.764", "H -0.520 -0.711 -2.328", "H 1.712 -1.537 -1.819", "H 1.371 0.819 -2.318"], "the reactants' complex": ["O -0.427 1.804 -1.346", "Si -0.790 1.796 0.209", "F -2.219 1.130 0.486", "F -0.982 3.322 0.651", "O 0.258 1.081 1.178", "Si 1.788 0.765 1.728", "F 0.366 -0.347 -2.392", "F 1.419 -1.520 -0.687", "O -0.851 -2.177 0.731", "O -2.071 -1.524 -1.757", "H -0.100 0.962 -1.801", "H 2.085 1.722 2.819", "H 1.813 -0.617 2.248", "H 2.761 0.941 0.628", "H 0.972 -0.994 -1.468", "H -0.989 -1.498 1.409", "H 0.021 -1.961 0.338", "H -1.266 -1.102 -2.121", "H -1.789 -1.782 -0.854"], "saddle 1": ["O 0.765 -1.344 1.447", "Si 0.498 0.179 1.895", "F 1.739 1.199 1.775", "F 0.546 -0.023 3.515", "O -0.955 0.875 1.751", "Si -1.957 1.614 0.662", "F 0.509 0.607 -0.367", "F 2.590 1.095 -1.375", "O 0.875 -2.580 -0.925", "O -0.579 -0.743 -2.358", "H 0.811 -1.666 0.508", "H -3.146 2.039 1.440", "H -2.392 0.671 -0.393", "H -1.321 2.810 0.067", "H 1.711 0.891 -0.931", "H 0.345 -2.039 -1.559", "H 1.769 -2.603 -1.299", "H -1.535 -0.832 -2.226", "H -0.273 -0.151 -1.627"], "intermediate 1": ["O 1.043 1.393 1.172", "Si -0.629 1.307 1.252", "F -1.402 1.389 2.696", "F -0.760 2.994 1.101", "O -1.550 1.066 -0.101", "Si -2.169 -0.231 -0.906", "F -0.469 -0.398 1.506", "F 1.650 0.246 -2.816", "O 1.008 -2.451 0.474", "O 2.344 -0.288 -0.551", "H 1.376 2.296 1.056", "H -3.070 -1.023 -0.032", "H -1.095 -1.111 -1.425", "H -2.950 0.301 -2.048", "H 0.401 -1.799 0.882", "H 0.467 -2.912 -0.185", "H 1.955 -1.157 -0.279", "H 1.925 0.356 0.073", "H 1.926 0.021 -1.868"], "saddle 2": ["O 0.256 -0.871 -0.072", "Si -0.513 0.080 1.163", "F -1.568 0.969 2.127", "F -0.323 1.423 0.165", "O 0.843 0.346 2.155", "Si 2.421 -0.022 1.969", "F -2.305 -0.194 0.015", "F -1.057 -1.334 1.919", "O -2.236 0.395 -2.259", "O 0.239 -0.260 -2.636", "H 0.180 -1.823 0.083", "H 2.659 -1.489 1.909", "H 3.154 0.513 3.146", "H 3.007 0.590 0.746", "H -1.271 0.217 -2.529", "H -2.280 0.117 -1.074", "H -2.387 1.349 -2.370", "H 0.333 -0.484 -1.662", "H 0.846 0.479 -2.795"], "intermediate 2": ["O 1.662 -0.482 -0.338", "Si 0.747 1.094 -1.014", "F 2.301 1.612 -1.465", "F 0.623 0.275 -2.503", "O -0.730 0.359 -0.468", "Si -1.753 -0.647 -1.261", "F 0.961 1.801 0.508", "F 0.013 2.474 -1.637", "O -1.217 0.314 2.197", "O 0.958 -1.318 2.039", "H 2.626 -0.368 -0.317", "H -1.113 -1.934 -1.636", "H -2.329 -0.028 -2.482", "H -2.870 -0.947 -0.328", "H 1.385 -0.816 0.578", "H 0.147 -0.779 2.232", "H 0.659 -2.240 2.030", "H -1.060 0.478 1.231", "H -1.010 1.153 2.635"], "saddle 3": ["O 1.589 -0.470 -0.298", "Si 0.786 0.981 -0.966", "F 2.311 1.575 -1.476", "F 0.574 0.197 -2.487", "O -0.790 0.320 -0.427", "Si -1.846 -0.553 -1.337", "F 0.938 1.792 0.532", "F 0.024 2.369 -1.616", "O -1.018 0.051 2.070", "O 1.122 -1.073 2.120", "H 2.541 -0.439 -0.467", "H -1.294 -1.860 -1.775", "H -2.329 0.191 -2.527", "H -3.017 -0.830 -0.464", "H 1.369 -0.867 1.129", "H -0.022 -0.504 2.206", "H 1.019 -2.035 2.191", "H -0.987 0.256 1.049", "H -0.971 0.900 2.541"], "intermediate 3": ["O 1.706 -0.222 -0.325", "Si 0.725 0.965 -1.138", "F 2.035 1.744 -1.855", "F 0.491 -0.091 -2.458", "O -0.880 0.092 -0.401", "Si -1.819 -1.050 -1.202", "F 0.753 1.899 0.261", "F -0.361 2.057 -1.848", "O -1.076 0.066 2.158", "O 1.500 -0.677 2.288", "H 1.839 -1.023 -0.849", "H -1.047 -2.281 -1.475", "H -2.348 -0.465 -2.450", "H -2.931 -1.362 -0.274", "H 2.104 -0.068 2.738", "H -0.128 -0.169 2.362", "H 1.630 -0.503 1.311", "H -0.977 0.139 0.619", "H -1.215 0.948 2.536"], "saddle 4": ["O -1.679 0.586 -0.800", "Si -1.334 1.282 0.700", "F -2.744 1.858 1.303", "F -0.888 2.718 -0.069", "O 1.221 0.396 -0.155", "Si 2.470 0.826 0.835", "F -0.246 1.659 1.895", "F -1.467 -0.246 1.375", "O -1.692 -2.028 -1.451", "O 0.899 -2.221 -0.656", "H -1.576 1.190 -1.549", "H 2.340 0.253 2.199", "H 3.762 0.348 0.271", "H 2.498 2.304 0.906", "H -1.759 -1.072 -1.191", "H -2.315 -2.493 -0.873", "H -0.041 -2.258 -0.973", "H 1.434 -2.528 -1.404", "H 1.117 -0.574 -0.363"], "the products' complex": ["O 1.071 -0.116 -0.871", "Si 2.511 -0.393 -0.100", "F 1.789 -1.460 1.009", "F 3.522 -1.598 -0.568", "O -1.301 -1.029 0.118", "Si -1.468 -1.556 1.680", "F 3.009 0.540 1.156", "F 3.290 0.659 -1.172", "O -0.027 2.288 -1.489", "O -2.429 1.225 -0.733", "H 0.470 1.446 -1.333", "H -2.908 -1.639 2.037", "H -0.801 -0.644 2.642", "H -0.861 -2.902 1.754", "H -1.612 1.705 -1.027", "H 0.055 2.461 -2.439", "H -2.800 1.767 -0.019", "H 0.278 -0.555 -0.481", "H -1.787 -0.199 -0.162"], "saddle 5": ["O -2.701 -0.349 0.825", "Si -1.211 -0.944 0.265", "F -1.331 -0.471 -1.347", "F -1.767 -2.478 -0.178", "O -0.310 0.497 0.597", "Si 0.456 0.937 1.982", "F -0.652 -1.622 1.721", "F 0.665 -1.743 -0.430", "O 1.808 -0.454 -2.034", "O 0.690 1.846 -1.512", "H -3.411 -1.003 0.779", "H 0.941 2.326 1.774", "H 1.634 0.085 2.282", "H -0.449 0.935 3.159", "H 2.758 -0.422 -1.832", "H 1.217 -1.137 -1.183", "H 0.023 2.090 -2.172", "H 0.187 1.418 -0.769", "H 1.453 0.488 -1.926"]}, "run_times": ["search by a learned potential (OrbMol-v2) plus a model of solvation, 2 runs (9 to 19 atoms): 158 to 928 s each on 16 vCPUs (AMD EPYC, Intel Xeon).", "convergence of saddles, with the descents to their ends, by B3LYP-D4 in C-PCM water, in PySCF, 8 runs (19 atoms): 215 to 470 s each on 8 vCPUs (AMD EPYC, Intel Xeon).", "relaxation of the lowest candidates by B3LYP-D4 in C-PCM water, in PySCF, 5 runs (19 atoms): 198 to 330 s each on 8 vCPUs (AMD EPYC, Intel Xeon).", "vibrations by B3LYP-D4 in C-PCM water, in PySCF, 10 runs (19 atoms): 269 to 385 s each on 16 vCPUs (AMD EPYC, Intel Xeon).", "def2-TZVPD single points in PySCF, in four functionals in SMD water, and in ωB97M-V also in C-PCM and a vacuum, 18 runs (2 to 19 atoms): 11 to 692 s each on 4 vCPUs (AMD EPYC, Intel Xeon).", "search by a learned potential (OrbMol-v2) plus a model of solvation, 4 runs (2 to 10 atoms): 11 to 237 s each on 4 vCPUs (AMD EPYC, Intel Xeon).", "relaxation of the lowest candidates by B3LYP-D4 in C-PCM water, in PySCF, 5 runs (2 to 10 atoms): 12 to 294 s each on 4 vCPUs (AMD EPYC).", "vibrations by B3LYP-D4 in C-PCM water, in PySCF, 5 runs (2 to 10 atoms): 7 to 150 s each on 4 vCPUs (AMD EPYC, Intel Xeon)."]}